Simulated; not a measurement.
{"formula": "FeRh2Ir8", "space_group": "C2/m", "property": "altermagnetism and spin splitting", "method": {"name": "r²SCAN", "program": "dft", "known_error": "Its classing of a given order agreed with a second analysis for all 137 antiferromagnets in our tests, so it is as sure as the calculated order and structure."}, "notes": ["The values leave out spin–orbit coupling.", "The remaining notes are on the crystal's structure and ground state.", "r²SCAN puts the magnetic metals Cr, Fe and Co too low in energy beside many of their compounds, so one that has been made can seem unstable, most of all where that element is among its competing phases.", "r²SCAN can give a metal moments that are too large, or that the real one lacks, and can choose the wrong order."], "structure": {"cell": {"a": 13.775, "b": 3.823, "c": 6.041, "beta": 105.24}, "sites": [["Fe", "2a", 0, 0, 0], ["Rh", "4i", 0.2726, 0, 0.3614], ["Ir", "4i", 0.0903, 0, 0.4542], ["Ir", "4i", 0.1806, 0, 0.9081], ["Ir", "4i", 0.3641, 0, 0.8192], ["Ir", "4i", 0.4557, 0, 0.2701]], "relaxed_in": "r²SCAN", "starting_structure": "a calculated one from the Alexandria database"}, "values": {"is_altermagnet": false, "largest_spin_moment_within_a_sphere_μB": 3.19}, "ground_state": {"method": "r²SCAN", "program": "dft", "energy_above_hull_meV_per_atom": 19, "magnetic_order": "antiferromagnetic"}, "notes_on_the_results": {"notes": ["In the calculated order, spins are parallel out to 3.82 Å, and opposed in all of the Fe–Fe pairs at 6.04 Å and in all at 7.15 Å. The real crystal's pattern can be another.", "It isn't an altermagnet, since a translation takes one spin's atoms to the other's, which makes the two spins' bands the same at every k-point. None of the orders that were searched is one."]}}